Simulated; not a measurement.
{"formula": "BaLaNiNbO6", "space_group": "P1", "property": "electric field gradients and quadrupole couplings", "method": {"name": "r²SCAN+U (U = 2.4 eV on Ni)", "program": "our DFT code", "known_error": "In our tests on 74 crystals, none a known magnet or with a U, 83 quadrupole couplings lay typically 10% from the measured ones, but small ones can be far off, and in four salts with nearly degenerate d orbitals Fe's Mössbauer splittings were mostly 1.6 to 3 times too large."}, "notes": ["The gradients are for atoms at rest. Vzz is the tensor's principal value of largest size. A coupling is the size of eQVzz/h, for the isotope's tabulated quadrupole moment Q (Stone, IAEA, INDC(NDS)-0833, 2021). A site's number counts its element's sites in the structure's order.", "The gradient at Ni is less sure than the known error says. In our repeats of gradients over 0.3 × 10²¹ V/m² that passed our other checks, our DFT code's and VASP's sizes differed by over a quarter at 17 of 48 sites of Ni and 12 of 44 of Ir, against 4% of all others.", "The gradients are those of the magnetic state, whose order, uneven filling of the orbitals or slight distortion can give a site a gradient or an asymmetry that the structure's symmetry forbids. Where it makes a site's atoms differ, the largest is given. An NQR line leaves out the hyperfine field of that order, which would split it.", "The remaining notes are on the crystal's structure and ground state.", "In our tests on oxides of divalent Mn or Ni, the gap in r²SCAN with a U was mostly too narrow, by up to 1.8 eV.", "r²SCAN+U can choose the wrong magnetic order, or give one to a crystal that really has none."], "caution": "Some of these results are doubtful; see the notes after them.", "values": {"sites": {"Ba": {"Vzz_1e21_V_per_m2": -6.67, "asymmetry": 0.28, "isotope": "137Ba", "quadrupole_coupling_size_MHz": 38.0, "highest_NQR_line_MHz": 19.3}, "La": {"Vzz_1e21_V_per_m2": -10.0, "asymmetry": 0.2, "isotope": "139La", "quadrupole_coupling_size_MHz": 49.9, "highest_NQR_line_MHz": 10.7}, "Ni": {"Vzz_1e21_V_per_m2": -0.33, "asymmetry": 0.44, "isotope": "61Ni", "quadrupole_coupling_size_MHz": 1.27, "highest_NQR_line_MHz": 0.657}, "Nb": {"Vzz_1e21_V_per_m2": -0.82, "asymmetry": 0.83, "Vzz_axis": "at 33° to its shortest bond (to O)", "isotope": "93Nb", "quadrupole_coupling_size_MHz": 6.38, "highest_NQR_line_MHz": 1.0}, "O1": {"Vzz_1e21_V_per_m2": -2.52, "asymmetry": 0.66, "isotope": "17O", "quadrupole_coupling_size_MHz": 1.56, "highest_NQR_line_MHz": 0.437}, "O2": {"Vzz_1e21_V_per_m2": -2.27, "asymmetry": 0.94, "isotope": "17O", "quadrupole_coupling_size_MHz": 1.41, "highest_NQR_line_MHz": 0.375}, "O3": {"Vzz_1e21_V_per_m2": 2.71, "asymmetry": 0.73, "isotope": "17O", "quadrupole_coupling_size_MHz": 1.68, "highest_NQR_line_MHz": 0.464}, "O4": {"Vzz_1e21_V_per_m2": -2.53, "asymmetry": 0.68, "isotope": "17O", "quadrupole_coupling_size_MHz": 1.57, "highest_NQR_line_MHz": 0.437}, "O5": {"Vzz_1e21_V_per_m2": -2.59, "asymmetry": 0.65, "isotope": "17O", "quadrupole_coupling_size_MHz": 1.6, "highest_NQR_line_MHz": 0.449}, "O6": {"Vzz_1e21_V_per_m2": 2.59, "asymmetry": 0.51, "isotope": "17O", "quadrupole_coupling_size_MHz": 1.6, "highest_NQR_line_MHz": 0.46}}}, "structure": {"cell": {"a": 5.667, "b": 5.668, "c": 5.694, "alpha": 119.7, "beta": 119.65, "gamma": 90.23}, "sites": [["Ba", "1a", 0, 0, 0], ["La", "1a", 0.4906, 0.5101, 0.9978], ["Ni", "1a", 0.7501, 0.2487, 0.4991], ["Nb", "1a", 0.2512, 0.7495, 0.4993], ["O", "1a", 0.0402, 0.5143, 0.0107], ["O", "1a", 0.066, 0.0486, 0.5304], ["O", "1a", 0.4665, 0.4753, 0.5333], ["O", "1a", 0.4795, 0.9612, 0.9874], ["O", "1a", 0.5354, 0.9542, 0.503], ["O", "1a", 0.9249, 0.5177, 0.4293]], "relaxed_in": "r²SCAN+U (U = 2.4 eV on Ni)", "starting_structure": "a calculated one from the Alexandria database"}, "ground_state": {"method": "r²SCAN+U", "program": "our DFT code", "energy_above_hull_meV_per_atom": 30, "magnetic_order": "antiferromagnetic"}, "notes_on_the_results": {"notes": ["By Löwdin's projections, Nb's d orbitals hold 3.11 electrons, and dxy + dx²−y² − (dxz + dyz)/2 − dz² is −0.01, with z along the axis of Vzz. These counts move charge from anions to cations, so they compare only between sites with like neighbours, and to about 0.03 electron. A positive imbalance makes Vzz more positive, but uneven p orbitals, which aren't counted, often outweigh it.", "Where the asymmetry is near 1, Vzz's sign and axis say little."]}, "run_times": {"this_property": ["Our DFT code, r²SCAN+U single point with electric field gradients (20 atoms, 180 k-points, spin-polarised): 1.7 min on 16 vCPUs (AMD EPYC).", "Our DFT code, r²SCAN+U single point (20 atoms, 180 k-points, spin-polarised): 1.8 min on 16 vCPUs (AMD EPYC).", "Together these used 56 vCPU-minutes."]}}